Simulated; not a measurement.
{"guest": "Ag", "face": "PtSi(011)", "about": "Ag in place of Si, from the face inwards. That bears on whether it gathers at the face of a growing film of PtSi, or is buried in it. The face was cut from the crystal with a = 5.66, b = 3.63, c = 5.97 Å, with Si outermost.", "method": "Plane-wave PAW DFT in VASP 6.6.1, with its usual datasets at 450 eV. rev-vdW-DF2 made the structures, from the proposals of the learned potential PET-MAD. RPBE, BEEF-vdW and r²SCAN+rVV10 are single points on those, with all lengths scaled to each one's own lattice. The face is an ideal one, in a small cell with no other defect, and energies are electronic unless they say otherwise. The slab is Pt32Si32, 11.3 Å thick with its lowest 20 atoms held, in a cell of 0.79 nm² by 24.9 Å. Its k-mesh is 3×3 for structures and 4×4 shifted for energies, which are extrapolated from a Gaussian smearing of 0.2 eV, and have a dipole correction. The slab's runs have no spin, and each state was tested for a magnet from one start in rev-vdW-DF2. As the clean slab relaxed, an atom moved by 0.34 Å from the ideal cut. Against rev-vdW-DF2's, lengths are +0.7% in RPBE, +0.5% in BEEF-vdW, -0.5% in r²SCAN+rVV10. The guest is counted from solid Ag, and the atom that it replaces from solid Si, which needn't be in equilibrium with this compound.", "search": "One Si atom was replaced in each of 4 of its planes. At each site, PET-MAD relaxed 32 starts up to 1.5 Å off the site, and DFT the lowest one or two that stayed within 2.4 Å of it and left the other atoms on theirs. Any structure in which whole planes of the film had slid was set aside, even if lower, since these values are for the unfaulted film. The guest may be lower between the atoms, on top of the face, or where a neighbour has filled the site, none of which is sought here, and nor is any barrier.", "known_errors": ["Our check against measurements, mostly quoted ones, had only lone atoms in pure metals, with no halogen and only two on a lattice site. It added the interstitials' zero-point energies. For the deepest H's energy against the enthalpy of solution in the bulk, in 14 cases (H), rev-vdW-DF2 was off by a mean 0.11 eV (24% of their mean size), and by 21% in the changes between them, which met our mark. The first figure is 42% in RPBE, 52% in BEEF-vdW and 23% in r²SCAN+rVV10. For the face's state against the deepest, beside the enthalpy of segregation, in 15 cases (C, S, Si and H), rev-vdW-DF2 was off by a mean 0.29 eV (23% of their mean size), and by 56% in the changes between them, which missed our mark. The first figure is 25% in RPBE, 25% in BEEF-vdW and 30% in r²SCAN+rVV10. Those on a lattice site were off by 0.70 eV (50%) and 0.75 eV (79%), against measurements that we had marked beforehand as weak.", "In random samples, the differences between a case's states and tops moved by a mean 0.01 eV (1% of their mean size) and at most 0.10 eV, in 174 cases, with two more k-points each way in rev-vdW-DF2. Lone atoms' formation energies then moved by a mean 0.01 eV (1% of their mean size) and at most 0.14 eV, in 171 cases. The Bader charges' grid wasn't tested.", "Our DFT code, a second code with its own datasets, differed on the energies between states and tops by a mean 0.02 eV (1% of their mean size) and at most 0.14 eV, in 122 cases, and in r²SCAN+rVV10 by a mean 0.02 eV (1% of their mean size) and at most 0.15 eV, in 122 cases. It didn't repeat the formation energies.", "On lattice sites, a larger slab moved those differences in rev-vdW-DF2 by a mean 0.11 eV (13% of their mean size) and at most 0.53 eV, in 18 cases, and the formation energies by a mean 0.09 eV (5% of their mean size) and at most 0.59 eV, in 20 cases.", "Between the atoms, a larger slab moved those differences in rev-vdW-DF2 by a mean 0.08 eV (4% of their mean size) and at most 0.37 eV, in 9 cases, and the formation energies by a mean 0.05 eV (4% of their mean size) and at most 0.20 eV, in 9 cases.", "With three times the starts, on the same potential, 1 of 119 states and 1 of 15 tops were new or over 0.05 eV lower."], "sites": [{"site_under_the_outermost_atoms_Å": 0.0, "the_guest_lies": "in the site", "formation_energy_eV": {"rev-vdW-DF2": 0.65, "RPBE": 0.41, "BEEF-vdW": 0.37, "r²SCAN+rVV10": 0.6, "range": "0.28 eV, 55% of their mean size", "signs": "agree"}, "energy_over_that_at_5.1_Å_eV": {"rev-vdW-DF2": -0.54, "RPBE": -0.8, "BEEF-vdW": -0.81, "r²SCAN+rVV10": -0.6, "range": "0.27 eV, 39% of their mean size", "signs": "agree"}, "in_rev-vdW-DF2": {"move_off_the_site_Å": 0.35, "height_over_the_clean_face's_outermost_atoms_Å": 0.35, "nearest_neighbours_Å": {"Pt": [2.74, 2.79, 2.81, 2.82], "Si": [2.81]}, "bader_charge_e": 0.15, "largest_move_of_a_film_atom_Å": 0.18, "it_and_its_neighbours_Å": "Ag 0.00 0.00 0.35; Pt -0.07 -2.38 -1.01; Pt -1.05 2.19 -1.02; Pt 2.24 -0.57 -1.24; Si 1.17 1.53 -1.70; Pt -2.31 -0.44 -1.21"}}, {"site_under_the_outermost_atoms_Å": 1.9, "the_guest_lies": "in the site", "formation_energy_eV": {"rev-vdW-DF2": 1.65, "RPBE": 1.62, "BEEF-vdW": 1.61, "r²SCAN+rVV10": 1.69, "range": "0.08 eV, 5% of their mean size", "signs": "agree"}, "energy_over_that_at_5.1_Å_eV": {"rev-vdW-DF2": 0.46, "RPBE": 0.41, "BEEF-vdW": 0.44, "r²SCAN+rVV10": 0.49, "range": "0.08 eV, 18% of their mean size", "signs": "agree"}, "in_rev-vdW-DF2": {"move_off_the_site_Å": 0.22, "height_over_the_clean_face's_outermost_atoms_Å": -2.05, "nearest_neighbours_Å": {"Si": [2.63, 2.88], "Pt": [2.66, 2.67, 2.68, 2.69, 2.72, 2.72]}, "bader_charge_e": 0.02, "largest_move_of_a_film_atom_Å": 0.35, "it_and_its_neighbours_Å": "Ag 0.00 0.00 -2.05; Si -1.22 -1.55 -0.32; Pt 0.05 2.44 -1.00; Pt 2.34 0.48 -0.85; Pt 0.97 -2.30 -1.08; Pt -0.49 -1.19 -4.41; Pt -2.41 0.48 -0.90; Pt 0.94 1.61 -4.04; Si -2.63 -0.61 -3.05"}}, {"site_under_the_outermost_atoms_Å": 3.1, "the_guest_lies": "in the site", "formation_energy_eV": {"rev-vdW-DF2": 1.35, "RPBE": 1.31, "BEEF-vdW": 1.27, "r²SCAN+rVV10": 1.35, "range": "0.08 eV, 6% of their mean size", "signs": "agree"}, "energy_over_that_at_5.1_Å_eV": {"rev-vdW-DF2": 0.17, "RPBE": 0.11, "BEEF-vdW": 0.09, "r²SCAN+rVV10": 0.15, "range": "0.08 eV, 62% of their mean size", "signs": "agree"}, "in_rev-vdW-DF2": {"move_off_the_site_Å": 0.1, "height_over_the_clean_face's_outermost_atoms_Å": -2.96, "nearest_neighbours_Å": {"Pt": [2.66, 2.66, 2.69, 2.7, 2.73, 2.75], "Si": [2.86, 2.87]}, "bader_charge_e": 0.09, "largest_move_of_a_film_atom_Å": 0.39, "it_and_its_neighbours_Å": "Ag 0.00 0.00 -2.96; Pt 2.41 0.45 -4.00; Pt -1.01 -0.70 -0.60; Pt -2.43 0.45 -4.03; Pt 0.00 2.39 -4.23; Pt 0.92 -2.24 -4.22; Pt 1.35 1.18 -0.88; Si -1.29 -1.55 -4.98; Si 0.00 -2.66 -1.88"}}, {"site_under_the_outermost_atoms_Å": 5.1, "the_guest_lies": "in the site", "formation_energy_eV": {"rev-vdW-DF2": 1.18, "RPBE": 1.21, "BEEF-vdW": 1.17, "r²SCAN+rVV10": 1.2, "range": "0.04 eV, 3% of their mean size", "signs": "agree"}, "in_rev-vdW-DF2": {"move_off_the_site_Å": 0.08, "height_over_the_clean_face's_outermost_atoms_Å": -5.11, "nearest_neighbours_Å": {"Pt": [2.65, 2.66, 2.66, 2.7, 2.7, 2.71], "Si": [2.85, 2.85]}, "bader_charge_e": 0.05, "largest_move_of_a_film_atom_Å": 0.24, "it_and_its_neighbours_Å": "Ag 0.00 0.00 -5.11; Pt 0.90 0.77 -7.48; Pt 2.41 -0.49 -4.09; Pt -2.39 -0.44 -4.04; Pt 0.01 -2.40 -3.88; Pt -0.95 2.21 -3.88; Pt -1.45 -1.17 -7.08; Si -0.07 2.67 -6.12; Si 1.31 1.59 -3.14"}}], "doubts": ["Some of these results are doubtful; see the notes after them."], "notes_on_the_results": {"doubts": ["The state at 0.0 Å may be a magnet, as its test with spin gave no usable energy."]}, "run_times": ["rev-vdW-DF2 single points on a crystal at several volumes in VASP, 3 runs (1 to 8 atoms): 347 to 790 s each on 16 vCPUs (AMD EPYC).", "RPBE single points on a crystal at several volumes in VASP, 3 runs (1 to 8 atoms): 23 to 208 s each on 16 vCPUs (AMD EPYC).", "BEEF-vdW single points on a crystal at several volumes in VASP, 3 runs (1 to 8 atoms): 395 to 862 s each on 16 vCPUs (AMD EPYC).", "r²SCAN+rVV10 single points on a crystal at several volumes in VASP, 3 runs (1 to 8 atoms): 118 to 845 s each on 16 vCPUs (AMD EPYC).", "a search with the learned potential PET-MAD, 5 runs (64 atoms): 41 to 140 s each on 16 vCPUs (AMD EPYC, Intel Xeon).", "rev-vdW-DF2 relaxation of a slab in VASP, with the learned potential PET-MAD choosing the steps, 7 runs (64 atoms): 588 to 1,035 s each on 16 vCPUs (AMD EPYC, Intel Xeon).", "rev-vdW-DF2 single point on a slab in VASP, with Bader's charges by critic2, 5 runs (64 atoms): 338 to 586 s each on 16 vCPUs (AMD EPYC).", "RPBE, BEEF-vdW and r²SCAN+rVV10 single points on a slab in VASP, 5 runs (64 atoms): 1,931 to 3,852 s each on 16 vCPUs (AMD EPYC, Intel Xeon).", "rev-vdW-DF2 test for spin in VASP, 5 runs (64 atoms): 1,245 to 10,548 s each on 16 vCPUs (AMD EPYC, Intel Xeon)."]}